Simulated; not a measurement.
{"formula": "C8H12HgN2S2", "space_group": "C2/c", "property": "refractive index and optical absorption", "method": {"name": "r²SCAN+rVV10 by independent particles, moved to HSE06's gap, without excitons, local fields, phonons or spin–orbit coupling", "program": "dft", "known_error": "In our tests on 54 crystals with direct gaps over 1.2 eV, it missed the refractive index measured below the gap by 3% on average, while Abbe numbers were about a quarter too high, and absorption near the edge was often only half the measured."}, "notes": ["Local fields would lower the index and the absorption most for light polarised perpendicular to its chains. If p, d or f levels of Hg form a band edge, spin–orbit coupling mixes them, which can shrink the spread between polarisations.", "The onsets share the error of HSE06's gap. In our tests on 150 semiconductors to which it gave 1 to 4 eV, HSE06 missed the measured gap by 0.3 eV on average, and was up to about 1 eV too narrow in ionic ones.", "Coordinates of k are in the reciprocal axes of the conventional cell.", "The remaining notes are on the crystal's structure and ground state.", "The gap in r²SCAN+rVV10 is typically 20 to 30% too narrow, by our tests."], "structure": {"cell": {"a": 12.804, "b": 7.005, "c": 11.581, "beta": 101.73}, "sites": [["N", "8f", 0.0601, 0.2366, 0.1536], ["H", "8f", 0.0487, 0.2546, 0.0646], ["H", "8f", 0.0341, 0.0638, 0.6616], ["H", "8f", 0.0812, 0.0805, 0.3666], ["H", "8f", 0.1401, 0.2152, 0.1809], ["H", "8f", 0.1416, 0.4452, 0.6085], ["H", "8f", 0.2166, 0.1416, 0.6925], ["Hg", "4e", 0, 0.5305, 0.25], ["C", "8f", 0.0005, 0.0718, 0.1845], ["C", "8f", 0.1889, 0.3597, 0.5604], ["C", "8f", 0.2064, 0.4246, 0.4517], ["C", "8f", 0.2312, 0.1876, 0.6077], ["S", "8f", 0.1522, 0.3554, 0.8929]], "relaxed_in": "r²SCAN+rVV10", "starting_structure": "a measured one from the Crystallography Open Database"}, "values": {"refractive_index_at_long_wavelengths": 1.99, "electronic_permittivity": 3.95, "refractive_index_at_589_nm": 2.1, "refractive_index_at_589_nm_by_polarisation": {"at 39° from c": 1.91, "along b": 2.07, "at 50° from a": 2.3}, "birefringence_at_long_wavelengths": 0.257, "birefringence_at_589_nm": 0.395, "abbe_number": 9.7, "onset_of_direct_absorption_at_1_per_μm_eV": 3.16, "onset_above_band_gap_eV": 0.01, "onset_of_direct_absorption_at_10_per_μm_eV": 3.2, "direct_absorption_at_589_nm_per_μm": 0, "efficiency_of_an_ideal_solar_cell_0.5_μm_thick_by_direct_absorption_percent": 3.1}, "ground_state": {"method": "r²SCAN+rVV10", "program": "dft", "energy_above_hull_meV_per_atom": 149, "magnetic_order": "none"}, "notes_on_the_results": {"notes": ["Every transition is moved up by 0.65 eV, which makes the least direct gap 3.16 eV, as in HSE06. That is also its band gap, to within 0.02 eV.", "The transition across r²SCAN+rVV10's least direct gap, at the zone-boundary point k = (0.5, 0.5, −0.5), is allowed: its Kane energy 2|p|²/m is 3.69 eV, as a mean over polarisations.", "Some polarisation reaches 1 per μm at 3.16 eV, and at 3.75 eV all of them do, a spread of 0.59 eV. The first polarisation lies at 46° from a and the last at 33° from c, 89° apart.", "Up to 10 eV, the mean ε₂, smoothed by 0.1 eV, has peaks of 3.2 at 3.5 eV, 2.6 at 4.7 eV, 3.9 at 6.0 eV and 2.4 at 7.5 eV.", "Sunlight (AM1.5G) offers 1.2 mA/cm² above the band gap of 3.15 eV, of which a film 500 nm thick on a mirror, with no reflection at its front, absorbs 1.2. With only the radiative loss of a perfect absorber with that gap, a film's efficiency would be 3.1%."]}, "run_times": {"this_property": ["HSE06 single point with band energies (50 atoms, 24 k-points, bands at 3 k-points): 34 s on 32 vCPUs (AMD EPYC).", "r²SCAN+rVV10 single point with independent-particle optics, 2 runs (50 atoms, 32 k-points): 30 s (1 k-point for the optics, 71 empty bands) and 10 min (123 empty bands, k·p interpolation between the k-points) on 16 vCPUs (AMD EPYC).", "Together these used 3.2 vCPU-hours."]}}